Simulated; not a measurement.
{"formula": "ScZr4In5", "space_group": "P4/mmm", "property": "magnetic moments under pressure", "method": {"name": "r²SCAN, from cells of slightly less and more volume with the shape and atoms relaxed, at 0 K", "program": "dft", "known_error": "In our tests of r²SCAN on three strongly magnetic metals, the net moment's fall with pressure was within 12% of the measured one in two of them, but three times too small in YFe₂, and in 29 crystals whose d ln m/d ln V was 1 or more, another meta-GGA found no magnetic order in half, and typically differed by a factor of two in the rest."}, "notes": ["The remaining notes are on the crystal's structure and ground state.", "r²SCAN can give a metal moments that are too large, or that the real one lacks, and can choose the wrong order."], "caution": "The crystal's structure or ground state is in some doubt; see the notes after the results.", "values": {"log_moment_slope_with_log_volume": 0.93, "hydrostatic_bulk_modulus_GPa": 93.1}, "structure": {"cell": {"a": 3.151, "c": 22.172}, "sites": [["Sc", "1a", 0, 0, 0], ["Zr", "2g", 0, 0, 0.2009], ["Zr", "2g", 0, 0, 0.3997], ["In", "1d", 0.5, 0.5, 0.5], ["In", "2h", 0.5, 0.5, 0.1001], ["In", "2h", 0.5, 0.5, 0.3003]], "relaxed_in": "r²SCAN", "starting_structure": "a calculated one from the Alexandria database"}, "ground_state": {"method": "r²SCAN", "program": "dft", "energy_above_hull_meV_per_atom": 0, "magnetic_order": "ferromagnetic", "kind_of_order_is_decided_in_this_method": false}, "notes_on_the_results": {"notes": ["With 2% less and more volume (steps of 0.02 in ln V), and the shape and atoms relaxed, in the same magnetic order, the pressure changes by +1.95 and −1.78 GPa, which is a bulk modulus of 93.1 GPa. Each 1% of volume changes a by 0.33% and c by 0.34%.", "The integral of the spin density's size, which is 0.07 μB per atom, changes by −1.84% when squeezed and by +1.87% when stretched, so d ln m/d ln V is 0.93. The net moment changes by −0.012 and +0.013 μB per formula unit.", "The remaining notes are on the crystal's structure and ground state.", "The magnetic order is undecided, since the lowest states are too close to rank with confidence."]}, "run_times": {"this_property": ["r²SCAN relaxation in a fixed cell, 5 runs (10 atoms, 484 k-points, spin-polarised): from 20 s to 24 s (both of those: 2 steps) on 16 vCPUs (AMD EPYC), summing to 1.8 min."]}}